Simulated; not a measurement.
{"formula": "Ta2PtSe2S4", "space_group": "C2/m", "property": "relaxed structure and formation energy", "method": {"name": "r²SCAN+rVV10", "program": "dft", "known_error": "On layered crystals in our tests, it missed measured formation enthalpies by 0.08 eV per atom and volumes by 1.9% on average. Its competing phases and elements may have used any of our builds. Put on one zero, their energies agreed within 0.13 meV per atom in nine of ten, but about one magnetic run in fifty ended in another state."}, "notes": ["A learned potential took the relaxation's first steps, and DFT finished it. No distortion of lower symmetry was looked for, except any that an order of spins or orbitals brings, so the crystal may be unstable against one.", "The values with spin–orbit coupling rest on a further run, with no atom moved. All the others leave it out.", "The hull is built from a list of measured and predicted phases of these elements, in the same method. Most of those were relaxed by a learned potential and then loosely by DFT, which in a few left the potential's cell as it was.", "In our tests the cohesive energies of 22 transition metals missed by 0.4 eV per atom on average, and a compound carries its elements' errors in proportion.", "The states at the Fermi level are averaged over about 0.1 eV.", "A label such as S1 counts that element's sites, in the structure's order.", "The formation energy is relative to fcc Pt, bcc Ta, trigonal Se and orthorhombic S₈.", "Our list of phases has no other structure of this formula, so none was compared."], "structure": {"cell": {"a": 12.248, "b": 3.308, "c": 9.991, "beta": 115.13}, "sites": [["Pt", "2a", 0, 0, 0], ["Ta", "4i", 0.3188, 0, 0.706], ["Se", "4i", 0.0029, 0, 0.2475], ["S", "4i", 0.2092, 0, 0.1265], ["S", "4i", 0.3322, 0, 0.4531]], "relaxed_in": "r²SCAN+rVV10", "before_relaxation": {"source": "a calculated one from the Open Quantum Materials Database", "space_group": "C2/m", "cell": {"a": 13.284, "b": 3.317, "c": 10.568, "beta": 119.81}, "sites": [["Pt", "2a", 0, 0, 0], ["Ta", "4i", 0.3212, 0, 0.7043], ["Se", "4i", 0.0072, 0, 0.2389], ["S", "4i", 0.2033, 0, 0.1377], ["S", "4i", 0.3268, 0, 0.4608]]}}, "values": {"formation_energy_eV_per_atom": -0.932, "energy_above_hull_meV_per_atom": 22, "cohesive_energy_eV_per_atom": 5.43, "band_gap_eV": 0.0, "states_at_fermi_level_per_eV_per_atom": 0.13, "unenhanced_sommerfeld_coefficient_mJ_per_K2_per_mol_of_atoms": 0.3, "density_g_per_cm3": 7.64, "volume_Å3_per_atom": 20.36, "magnetic_order": "none", "formation_energy_with_spin_orbit_eV_per_atom": -0.922, "band_gap_with_spin_orbit_eV": 0.0, "states_at_fermi_level_with_spin_orbit_per_eV_per_atom": 0.13, "dimensions_of_bonding": 2, "is_polar": false, "nearest_neighbours_Å": {"Pt–S": 2.33, "Pt–Se": 2.46, "Ta–S": 2.48}, "neighbours": {"Pt": "2 S at 2.33 Å, 2 Se at 2.46 Å and 4 Ta at 3.28 Å [PtS₂Se₂ square, angles 85 to 95°]", "Ta": "5 S (2 at 2.48, 2 at 2.49 and 1 at 2.60 Å), 2 Se at 2.62 Å and 2 Pt at 3.28 Å", "Se": "1 Pt at 2.46 Å and 2 Ta at 2.62 Å", "S1": "1 Pt at 2.33 Å and 2 Ta at 2.48 Å", "S2": "3 Ta (2 at 2.49 and 1 at 2.60 Å)"}, "shortest_distances_of_other_pairs_Å": {"Pt–Pt": 3.31, "Ta–Ta": 3.31}, "lowest_mixture_of_other_formulas": [{"formula": "TaS2", "space_group": "P6_3/mmc", "share_of_atoms": 0.667, "formation_energy_eV_per_atom": -1.209, "structure_is_from": "the Materials Project"}, {"formula": "PtSe2", "space_group": "P-3m1", "share_of_atoms": 0.333, "formation_energy_eV_per_atom": -0.443, "structure_is_from": "the Materials Project"}], "energy_above_that_mixture_meV_per_atom": 22}, "notes_on_the_results": {"notes": ["Through its 2 Se and 2 S, Pt shares edges with 4 Ta. Through its 2 Se and 5 S, Ta shares faces with 2 Ta, and edges with 2 Pt and 2 Ta.", "The strongest bonds, judged by their lengths, form layers, and the shortest contact between those is S–S at 3.50 Å.", "No lower state came from starting with parallel spins.", "Its electrons could fill whole bands, but these overlap the next by at least 0.70 eV."]}, "run_times": {"relaxation_and_ground_state": ["The learned potential PET-MAD, first guess at the structure, which DFT may not use (9 atoms): 16 s on 4 vCPUs (AMD EPYC).", "r²SCAN+rVV10 single point, 2 runs (9 atoms): 10 s (54 k-points, spin-polarised) and 16 s (225 k-points, light settings) on 4 vCPUs (AMD EPYC).", "r²SCAN+rVV10 single point, 2 runs (9 atoms, 225 k-points, spin-polarised, light settings): 9 s each on 16 vCPUs (AMD EPYC).", "r²SCAN+rVV10 relaxation, 2 runs (9 atoms): 18 s (480 k-points, 5 steps) and 19 s (225 k-points, 9 steps) on 16 vCPUs (AMD EPYC).", "r²SCAN+rVV10 single point with band energies, 4 runs (9 atoms, 288 k-points): from 10 s (bands at 52 k-points) to 23 s (bands at 1,215 k-points) on 16 vCPUs (AMD EPYC), summing to 58 s.", "r²SCAN+rVV10 single point with density of states (9 atoms, 108 k-points, 864-point k-mesh for the density of states): 9 s on 16 vCPUs (AMD EPYC).", "r²SCAN+rVV10+SOC single point with density of states (9 atoms, 108 k-points, 864-point k-mesh for the density of states): 29 s on 16 vCPUs (AMD EPYC).", "Together these used 43 vCPU-minutes."]}}